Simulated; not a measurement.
{"formula": "Na3MgCo2O6", "space_group": "C2", "property": "relaxed structure and formation energy", "method": {"name": "r²SCAN+U (U = 2.3 eV on Co)", "program": "dft", "known_error": "On oxides and halides with a U in our tests, it missed measured formation enthalpies by 0.03 eV per atom and volumes by 1% on average. Its competing phases and elements may have used any of our builds. Put on one zero, their energies agreed within 0.13 meV per atom in nine of ten, but about one magnetic run in fifty ended in another state."}, "notes": ["A learned potential took the relaxation's first steps, and DFT finished it. No distortion of lower symmetry was looked for, except any that an order of spins or orbitals brings, so the crystal may be unstable against one.", "The hull is built from a list of measured and predicted phases of these elements, in the same method. Most of those were relaxed by a learned potential and then loosely by DFT, which in a few left the potential's cell as it was.", "The energies of the metals with a U, and of O₂, F₂ and Cl₂, each have a shift that is fitted to measured formation enthalpies.", "A label such as Na1 counts that element's sites, in the structure's order.", "The crystal's structure is within 0.1 Å of space group C2/m.", "The formation energy is relative to bcc Na, hcp Mg, Co's fitted energy and O₂'s fitted energy.", "Our list of phases has no other structure of this formula, so none was compared.", "Its gap is called direct or indirect in the zone of the magnetic cell, which is twice as large as the crystal's primitive cell and folds its bands.", "In our tests on oxides, the gap in r²SCAN with a U missed measured ones by 0.5 eV on average, and was about as often too wide as too narrow.", "r²SCAN+U can choose the wrong magnetic order, or give one to a crystal that really has none.", "With a U, an order of the d orbitals can distort a crystal far more than it really does."], "caution": "Some of these results are doubtful; see the notes after them.", "structure": {"cell": {"a": 5.063, "b": 8.778, "c": 5.508, "beta": 107.92}, "sites": [["Na", "2a", 0, 0, 0], ["Na", "2a", 0, 0.3292, 0], ["Na", "2a", 0, 0.6665, 0], ["Mg", "2b", 0, 0.1651, 0.5], ["Co", "2b", 0, 0.4984, 0.5], ["Co", "2b", 0, 0.832, 0.5], ["O", "4c", 0.2144, 0.6625, 0.6951], ["O", "4c", 0.2367, 0.3419, 0.6944], ["O", "4c", 0.2448, 0.9908, 0.6942]], "relaxed_in": "r²SCAN+U (U = 2.3 eV on Co)", "before_relaxation": {"source": "a guess, made by putting other elements into another crystal's structure, and relaxing or resizing it with learned potentials", "space_group": "C2/m", "cell": {"a": 5.038, "b": 8.731, "c": 5.498, "beta": 107.88}, "sites": [["Na", "2a", 0, 0, 0], ["Na", "4g", 0, 0.3352, 0], ["Mg", "2d", 0, 0.5, 0.5], ["Co", "4h", 0, 0.1668, 0.5], ["O", "4i", 0.2129, 0, 0.6958], ["O", "8j", 0.2417, 0.3236, 0.6949]]}}, "values": {"formation_energy_eV_per_atom": -1.742, "energy_above_hull_meV_per_atom": 0, "band_gap_eV": 1.73, "gap_is_direct": false, "least_direct_gap_eV": 1.75, "density_g_per_cm3": 4.38, "volume_Å3_per_atom": 9.71, "magnetic_order": "antiferromagnetic", "kind_of_order_is_decided_in_this_method": true, "net_moment_μB_per_formula_unit": 0.0, "dimensions_of_bonding": 3, "is_polar": false, "nearest_neighbours_Å": {"Co–O": 1.92, "Mg–O": 2.05, "Na–O": 2.26}, "neighbours": {"Na1, Na2 and Na3": "6 O at 2.26 to 2.38 Å [NaO₆ octahedron, angles 75 to 105°]", "Mg": "6 O at 2.05 Å [MgO₆ octahedron, angles 82 to 97°]", "Co1": "6 O at 1.92 Å [CoO₆ octahedron, angles 83 to 94°]", "Co2": "6 O (4 at 1.95 and 2 at 1.96 Å) [CoO₆ octahedron, angles 81 to 95°]", "O1, O2 and O3": "2 Co at 1.92 to 1.96 Å, 1 Mg at 2.05 Å and 3 Na at 2.26 to 2.38 Å"}, "shortest_distances_of_other_pairs_Å": {"Na–Na": 2.89, "Co–Co": 2.92, "Mg–Co": 2.92, "Na–Mg": 3.11, "Na–Co": 3.11}, "lowest_mixture_of_other_formulas": [{"formula": "NaCoO2", "space_group": "R-3m", "share_of_atoms": 0.583, "formation_energy_eV_per_atom": -1.532, "structure_is_from": "the Materials Project"}, {"formula": "Na4CoO4", "space_group": "P-1", "share_of_atoms": 0.188, "formation_energy_eV_per_atom": -1.494, "structure_is_by_analogy": true}, {"formula": "MgO", "space_group": "Fm-3m", "share_of_atoms": 0.167, "formation_energy_eV_per_atom": -3.047, "structure_is_from": "the Materials Project"}, {"formula": "NaO2", "space_group": "Pnnm", "share_of_atoms": 0.062, "formation_energy_eV_per_atom": -0.954, "structure_is_from": "the Materials Project"}], "energy_above_that_mixture_meV_per_atom": 0}, "notes_on_the_results": {"notes": ["The crystal's relaxation began in space group C2/m with 12 atoms in the primitive cell, and didn't keep that symmetry.", "Through its 6 O, each Na shares edges with 6 Na, 2 Mg and 4 Co, and corners with 2 Mg and 4 Co. Through its 6 O, Mg shares edges with 6 Na and 6 Co, and corners with 6 Na. Through its 6 O, each Co shares edges with 6 Na, 3 Mg and 3 Co, and corners with 6 Na.", "Occupations of the d shells' natural orbitals, out of 1 for each spin, with U = 2.3 eV on Co: Co2, 1.00, 0.99 × 2, 0.33, 0.32 in both spins; Co1, majority 1.00 × 3, 0.57 × 2 and minority 1.00 × 2, 0.40 × 2, 0.15.", "The electrons with a U may settle in several states, and this is the lowest that a search found in this cell. The orbitals with a U have less symmetry than the starting structure, and the atoms were free to follow."]}, "run_times": {"relaxation_and_ground_state": ["The learned potential PET-OMat, first guess at the structure, which DFT may not use (12 atoms): 9 s on 4 vCPUs (AMD EPYC).", "r²SCAN+U single point, 15 runs: from 19 s (12 atoms, 100 k-points, light settings) to 3.5 min (12 atoms, 100 k-points, spin-polarised) on 4 vCPUs (Intel Xeon), summing to 16 min.", "r²SCAN+U single point, 14 runs (spin-polarised): from 19 s to 4.0 min (both of those: 24 atoms, 50 k-points, light settings) on 16 vCPUs, summing to 18 min.", "r²SCAN+U search for the lowest filling of the orbitals, 4 runs (spin-polarised, light settings): from 8.2 min (24 atoms, 12 k-points) to 15 min (12 atoms, 3×3×3 k-mesh) on 4 vCPUs (Intel Xeon), summing to 43 min.", "r²SCAN+U relaxation, 5 runs (spin-polarised): from 61 s (12 atoms, 100 k-points, 6 steps) to 3.0 min (24 atoms, 48 k-points, 5 steps) on 16 vCPUs (Intel Xeon), summing to 7.5 min.", "r²SCAN+U single point with band energies, 3 runs (24 atoms, 192 k-points, spin-polarised): from 82 s (bands at 34 k-points) to 97 s (bands at 59 k-points) on 16 vCPUs (Intel Xeon), summing to 4.5 min.", "Together these used 12 vCPU-hours."]}}